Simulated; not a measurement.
{"formula": "Zn2PtBr8", "space_group": "C2/m", "property": "electric field gradients and quadrupole couplings", "method": {"name": "r²SCAN+rVV10", "program": "dft", "known_error": "In our tests on 74 crystals, 83 quadrupole couplings of various elements lay typically 10% from the measured ones, and within 25% four times in five, though small ones can be far off."}, "notes": ["The gradients are for atoms at rest. Vzz is the tensor's principal value of largest size. A coupling is the size of eQVzz/h, for the isotope's tabulated quadrupole moment Q (Stone, IAEA, INDC(NDS)-0833, 2021). A site's number counts its element's sites in the structure's order.", "Spin–orbit coupling is left out, which can move the gradients at and beside Pt. In our tests it moved some heavy elements' by next to nothing, and Bi's in Bi₂Se₃ by over half.", "The remaining notes are on the crystal's structure and ground state.", "In our tests on compounds of Rh, Ir, Pd, Pt or Au with oxygen or a halogen, the gap in r²SCAN+rVV10 was typically 30 to 50% narrower than HSE06's, which may itself be too wide.", "With spin–orbit coupling a gap in r²SCAN+rVV10 is usually too narrow, so it needn't be nearer the real one than the gap without."], "caution": "Some of these results are doubtful; see the notes after them.", "values": {"sites": {"Zn": {"Vzz_1e21_V_per_m2": -4.18, "asymmetry": 0.76, "isotope": "67Zn", "quadrupole_coupling_size_MHz": 12.3, "highest_NQR_line_MHz": 3.39}, "Pt": {"Vzz_1e21_V_per_m2": null}, "Br1": {"Vzz_1e21_V_per_m2": 50.9, "asymmetry": 0.73, "Vzz_axis": "towards a neighbouring Pt", "isotope": "79Br", "quadrupole_coupling_size_MHz": 380, "highest_NQR_line_MHz": 206}, "Br2": {"Vzz_1e21_V_per_m2": 26.0, "asymmetry": 0.21, "Vzz_axis": "towards a neighbouring Zn", "isotope": "79Br", "quadrupole_coupling_size_MHz": 194, "highest_NQR_line_MHz": 97.8}, "Br3": {"Vzz_1e21_V_per_m2": 47.0, "asymmetry": 0.83, "Vzz_axis": "towards a neighbouring Pt", "isotope": "79Br", "quadrupole_coupling_size_MHz": 351, "highest_NQR_line_MHz": 195}}}, "structure": {"cell": {"a": 13.454, "b": 7.391, "c": 6.334, "beta": 91.14}, "sites": [["Zn", "4i", 0.1636, 0, 0.4372], ["Pt", "2a", 0, 0, 0], ["Br", "4i", 0.1636, 0, 0.8217], ["Br", "4i", 0.3326, 0, 0.3703], ["Br", "8j", 0.0682, 0.2355, 0.2453]], "relaxed_in": "r²SCAN+rVV10", "starting_structure": "a calculated one from the Alexandria database"}, "ground_state": {"method": "r²SCAN+rVV10", "program": "dft", "energy_above_hull_meV_per_atom": 30, "magnetic_order": "none"}, "notes_on_the_results": {"notes": ["In 10²¹ V/m², Vzz comes out as +3.74 (asymmetry 0.11) at Pt. That isn't given as a value, since it's what is left of large parts that cancel, on which our codes have disagreed.", "By Löwdin's projections, Br1's p orbital along the axis of Vzz holds 1.50 electrons, and the two across it 1.92 each on average; Br2's p orbital along the axis of Vzz holds 1.74 electrons, and the two across it 1.92 each on average; Br3's p orbital along the axis of Vzz holds 1.50 electrons, and the two across it 1.91 each on average. These counts move charge from anions to cations, so they compare only between sites with like neighbours, and to about 0.03 electron. In our tests such counts followed large changes of a gradient, but not always those of about 10%.", "Where the asymmetry is near 1, Vzz's sign and axis say little."]}, "run_times": {"this_property": ["r²SCAN+rVV10 single point with electric field gradients (11 atoms, 120 k-points): 8 s on 16 vCPUs (Intel Xeon).", "r²SCAN+rVV10 single point (11 atoms, 120 k-points): 16 s on 16 vCPUs (Intel Xeon).", "Together these used 6.4 vCPU-minutes."]}}